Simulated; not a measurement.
{"material": "amorphous B₅₀Al₂₅Zn₂₅ oxide", "family": "silicate glasses and oxynitrides", "design": {"base": "B", "second": "Al", "second_percent": 25, "third": "Zn", "third_percent": 25, "fourth": null, "fourth_percent": 0, "nitrogen": 0}, "nominal_atomic_percent": {"Al": 10.53, "B": 21.05, "O": 57.89, "Zn": 10.53}, "method": "One cell of this glass, which learned potentials quenched from the melt and DFT then relaxed. One cell's values scatter about the glass's. Springs kept the hot anions from pairing. So fast a quench leaves more disorder than a real glass has, and the composition may really crystallise or unmix. VASP then calculated the cells in r²SCAN+rVV10 at one k-point, without spin. A cell counts as relaxed if no force is over 0.15 eV/Å. A learned potential proposes how the ions follow a strain or a field, and directions in which it slides are pinned. That can leave one cell's modulus a fifth too high. The moduli are Voigt's averages, an upper bound. Neighbours are counted within 1.32 times the cation's usual distance to its three nearest anions, and their means are over the cations. The mean bond length averages each kind of bond's median. The formation energy is from the elements' crystals and molecules, whose runs had their own cutoff and k-meshes, with no correction. The electrons' responses are plain r²SCAN's. The spectrum is of independent electrons on a finer mesh, with the empty bands raised by HSE06's shift. Tauc's line is fitted where α is 30,000 to 200,000 per cm, and no gap is given where it ends well below the cells' lowest transitions. The index is at 633 nm, from ε∞ in a finite field, with that spectrum's dispersion.", "check_against_measurements": {"summary": "Against measurements on dense films and bulk glasses of oxides and oxynitrides, this method's mean error, and its root-mean-square error in a change, were: density 1% low and 5% (45 cases); Young's modulus 18% low and 21% (29 cases); index 1% high and 3% (34 cases); dielectric constant κ 3% low and 37% (76 cases); Tauc gap 13% low and 23% (31 cases, and 1 with no value). Over amorphous materials of all sorts, they were 1% high and 2% for 50 bond lengths, and 1% high and 13% for 53 coordination numbers. No formation energy or thermal conductivity was compared.", "properties": {"density": {"bar": "met", "least_change_taken_as_resolved": "12%"}, "Young's modulus": {"bar": "missed, with an error in a change of 21% (23% among films), against a bar of 11% and 64% for predicting no change", "least_change_taken_as_resolved": "26%"}, "refractive index": {"bar": "missed, with an error in a change of 4.1% among films, against a bar of 3.5% and 19% for predicting no change", "least_change_taken_as_resolved": "7%"}, "dielectric constant κ": {"bar": "missed, with an error in a change of 37% (45% among films), against a bar of 15% and 90% for predicting no change", "least_change_taken_as_resolved": "57%"}, "Tauc gap": {"bar": "missed, with an error in a change of 23%, against a bar of 9% and 39% for predicting no change", "least_change_taken_as_resolved": "26%"}, "mean bond length": {"bar": "missed, with an error in a change of 2.7% among films, against a bar of 2% and 22% for predicting no change", "least_change_taken_as_resolved": "4%"}, "mean coordination number": {"bar": "missed, with an error in a change of 13% (15% among films), against a bar of 10% and 69% for predicting no change", "least_change_taken_as_resolved": "17%"}}}, "atoms_in_the_cell": {"Al": 11, "B": 21, "O": 59, "Zn": 11}, "density_g_per_cm3": 3.225, "youngs_modulus_gpa": 70.812, "mean_coordination": 3.767, "mean_bond_length_angstrom": 1.679, "formation_energy_ev_per_atom": -2.517, "bulk_modulus_gpa": 58.929, "shear_modulus_gpa": 27.241, "failures": [], "structure_from_the_learned_potential": {"cubic_cell_side_angstrom": 10.428, "positions_angstrom": {"Al": [[6.989, 2.281, 4.376], [5.931, 1.628, 9.678], [3.584, 5.126, 5.661], [0.779, 3.538, 10.071], [5.032, 7.647, 4.661], [0.487, 6.795, 8.655], [4.956, 2.157, 2.135], [9.44, 3.109, 5.871], [3.785, 6.167, 8.447], [1.093, 1.954, 2.452], [8.649, 8.105, 9.833]], "B": [[8.863, 3.221, 2.517], [2.641, 7.279, 0.152], [5.57, 4.314, 8.892], [5.979, 7.962, 8.497], [8.641, 9.05, 2.23], [8.014, 5.324, 4.977], [3.093, 3.972, 3.192], [9.926, 5.191, 1.289], [1.622, 0.996, 10.247], [0.932, 4.063, 7.525], [3.462, 0.34, 6.137], [1.456, 0.226, 4.57], [10.22, 7.204, 2.61], [9.206, 2.522, 8.364], [4.582, 0.008, 0.906], [4.714, 2.592, 6.035], [8.51, 0.373, 8.701], [6.999, 8.905, 6.144], [6.053, 5.567, 6.453], [6.562, 6.223, 2.903], [1.074, 9.06, 10.416]], "O": [[5.205, 6.035, 5.464], [9.768, 8.503, 2.767], [6.387, 5.688, 1.646], [4.209, 3.765, 2.352], [1.787, 3.64, 8.602], [0.659, 3.208, 6.507], [8.092, 8.622, 1.05], [1.186, 0.436, 3.257], [3.31, 9.671, 6.922], [8.042, 10.021, 2.974], [1.396, 2.15, 0.614], [2.429, 8.681, 0.09], [2.446, 0.954, 9.188], [7.4, 0.937, 9.174], [9.466, 1.178, 8.09], [6.868, 4.476, 9.381], [8.572, 3.294, 7.43], [9.892, 2.439, 2.808], [2.104, 3.116, 3.216], [0.806, 10.376, 0.184], [0.792, 6.736, 3.319], [3.258, 6.763, 1.24], [5.174, 2.894, 8.666], [8.826, 9.482, 8.719], [4.602, 7.772, 8.655], [6.046, 9.012, 5.11], [2.277, 6.58, 9.448], [0.163, 8.116, 10.155], [4.448, 1.279, 6.499], [5.749, 7.319, 3.086], [3.341, 7.911, 4.601], [6.513, 8.255, 7.272], [6.069, 2.424, 0.805], [8.256, 9.312, 5.963], [5.884, 3.027, 5.531], [8.991, 4.157, 1.452], [0.827, 8.03, 7.436], [7.463, 5.869, 3.85], [3.679, 3.471, 6.258], [5.415, 5.212, 7.601], [2.943, 6.14, 6.9], [9.132, 6.637, 8.993], [0.333, 5.246, 7.748], [7.599, 3.185, 2.997], [8.497, 1.786, 5.148], [5.727, 1.384, 3.517], [3.842, 0.977, 1.492], [3.15, 5.117, 3.966], [9.078, 4.553, 4.948], [9.51, 6.403, 1.725], [0.654, 4.942, 0.649], [7.401, 5.558, 6.258], [9.636, 3.098, 9.501], [4.921, 0.136, 9.966], [0.456, 10.196, 5.396], [2.73, 0.563, 5.02], [5.153, 9.439, 1.648], [4.46, 4.977, 9.626], [6.775, 7.79, 9.578]], "Zn": [[2.592, 6.969, 3.124], [9.959, 9.322, 6.996], [6.161, 7.964, 0.982], [4.497, 5.245, 1.088], [7.149, 4.057, 0.802], [3.566, 9.67, 8.816], [9.168, 0.047, 4.504], [8.387, 5.079, 8.261], [2.304, 8.02, 6.25], [3.303, 2.512, 8.235], [6.127, 9.964, 3.294]]}}, "structure_relaxed_by_dft": {"cubic_cell_side_angstrom": 10.404, "positions_angstrom": {"Al": [[6.974, 2.264, 4.35], [5.915, 1.618, 9.635], [3.558, 5.103, 5.631], [0.791, 3.553, 10.055], [5.025, 7.627, 4.655], [0.486, 6.788, 8.636], [4.925, 2.154, 2.115], [9.44, 3.081, 5.84], [3.755, 6.14, 8.411], [1.083, 1.918, 2.408], [8.628, 8.075, 9.827]], "B": [[8.842, 3.223, 2.498], [2.623, 7.26, 0.151], [5.555, 4.292, 8.844], [5.962, 7.928, 8.472], [8.563, 9.04, 2.257], [8.012, 5.297, 4.94], [3.047, 3.95, 3.178], [9.993, 5.22, 1.394], [1.62, 1.0, 10.19], [0.941, 4.078, 7.486], [3.475, 0.312, 6.086], [1.467, 0.204, 4.528], [10.242, 7.287, 2.851], [9.2, 2.515, 8.37], [4.54, 10.398, 0.878], [4.726, 2.57, 6.002], [8.509, 0.367, 8.701], [6.982, 8.887, 6.125], [6.042, 5.53, 6.415], [6.553, 6.212, 2.881], [1.066, 9.044, 10.396]], "O": [[5.188, 5.999, 5.425], [9.661, 8.547, 2.913], [6.363, 5.678, 1.623], [4.169, 3.75, 2.342], [1.783, 3.655, 8.578], [0.682, 3.214, 6.468], [8.079, 8.522, 1.086], [1.187, 0.4, 3.21], [3.306, 9.621, 6.871], [7.945, 10.06, 2.918], [1.417, 2.153, 0.586], [2.426, 8.664, 0.086], [2.43, 0.947, 9.119], [7.4, 0.956, 9.155], [9.487, 1.169, 8.114], [6.855, 4.456, 9.339], [8.583, 3.269, 7.406], [9.853, 2.394, 2.712], [2.054, 3.095, 3.199], [0.802, 10.363, 0.173], [0.815, 6.969, 3.681], [3.221, 6.729, 1.249], [5.159, 2.871, 8.611], [8.799, 9.445, 8.713], [4.586, 7.732, 8.635], [6.023, 9.003, 5.097], [2.256, 6.559, 9.423], [0.156, 8.093, 10.158], [4.46, 1.251, 6.453], [5.752, 7.317, 3.081], [3.347, 7.899, 4.577], [6.487, 8.216, 7.24], [6.031, 2.421, 0.785], [8.24, 9.295, 5.944], [5.906, 3.024, 5.529], [8.973, 4.254, 1.518], [0.834, 8.037, 7.443], [7.456, 5.851, 3.823], [3.675, 3.444, 6.209], [5.396, 5.183, 7.563], [2.913, 6.102, 6.872], [9.119, 6.592, 9.023], [0.331, 5.258, 7.706], [7.571, 3.16, 2.966], [8.488, 1.771, 5.114], [5.672, 1.399, 3.513], [3.81, 0.974, 1.464], [3.093, 5.1, 3.948], [9.075, 4.518, 4.909], [9.696, 6.425, 1.918], [0.715, 4.918, 0.717], [7.395, 5.531, 6.227], [9.614, 3.116, 9.506], [4.905, 0.122, 9.918], [0.47, 10.175, 5.375], [2.748, 0.542, 4.962], [5.086, 9.39, 1.628], [4.439, 4.953, 9.586], [6.76, 7.769, 9.555]], "Zn": [[2.572, 6.947, 3.1], [9.936, 9.306, 6.966], [6.119, 7.935, 0.969], [4.478, 5.213, 1.066], [7.155, 4.045, 0.782], [3.554, 9.637, 8.757], [9.152, 0.022, 4.451], [8.371, 5.062, 8.217], [2.239, 7.983, 6.17], [3.281, 2.503, 8.18], [6.037, 9.944, 3.281]]}}, "run_times": ["melt and quench on the learned potential PET-MAD-S 1.6 (with VASP's single points, to correct its pressure), 6 runs (100 to 102 atoms): 5,306 to 8,327 s each on 4 vCPUs (AMD EPYC).", "r²SCAN+rVV10 relaxation in VASP, 6 runs (100 to 102 atoms): 410 to 2,675 s each on 16 vCPUs (AMD EPYC, Intel Xeon).", "r²SCAN response to a field in VASP, 4 runs (100 to 102 atoms): 869 to 1,534 s each on 16 vCPUs (AMD EPYC, Intel Xeon).", "r²SCAN+rVV10 force constants in VASP, 4 runs (100 to 102 atoms): 859 to 1,522 s each on 16 vCPUs (AMD EPYC, Intel Xeon).", "r²SCAN+rVV10 elastic constants in VASP, 6 runs (100 to 102 atoms): 1,603 to 2,456 s each on 16 vCPUs (AMD EPYC, Intel Xeon).", "HSE06 levels in VASP, 4 runs (100 to 102 atoms): 106 to 191 s each on 16 vCPUs (AMD EPYC, Intel Xeon).", "r²SCAN optical spectrum in VASP, 4 runs (100 to 102 atoms): 539 to 960 s each on 16 vCPUs (AMD EPYC, Intel Xeon)."]}